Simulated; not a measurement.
{"formula": "Rb2Pa2S5", "space_group": "Cmce", "property": "electric field gradients and quadrupole couplings", "method": {"name": "r²SCAN+rVV10", "program": "dft", "known_error": "In our tests on 74 crystals, none a known magnet or with a U, 83 quadrupole couplings lay typically 10% from the measured ones, but small ones can be far off, and in four salts with nearly degenerate d orbitals Fe's Mössbauer splittings were mostly 1.6 to 3 times too large."}, "notes": ["The gradients are for atoms at rest. Vzz is the tensor's principal value of largest size. A coupling is the size of eQVzz/h, for the isotope's tabulated quadrupole moment Q (Stone, IAEA, INDC(NDS)-0833, 2021). A site's number counts its element's sites in the structure's order.", "Spin–orbit coupling is left out, which can move the gradients at and beside Pa. In our tests it moved some heavy elements' by next to nothing, and Bi's in Bi₂Se₃ by over half.", "The gradients are those of the magnetic state, whose order, uneven filling of the orbitals or slight distortion can give a site a gradient or an asymmetry that the structure's symmetry forbids. Where it makes a site's atoms differ, the largest is given. An NQR line leaves out the hyperfine field of that order, which would split it.", "The remaining notes are on the crystal's structure and ground state.", "Few compounds of Pa have been made, so a missing competing phase is likelier than usual.", "A partly filled 5f shell has several states in r²SCAN, and a calculation can end in one that is up to 0.1 eV per atom above the lowest, with another gap and another ranking of the magnetic orders.", "r²SCAN puts the filled 5f levels of protactinium too high and the empty ones too low, so the real gap may be much wider than r²SCAN's.", "The ground state's two gaps alone don't show whether spin–orbit coupling has inverted the bands.", "r²SCAN+rVV10 can choose the wrong magnetic order, or give one to a crystal that really has none."], "caution": "The crystal's structure or ground state is in some doubt; see the notes after the results.", "values": {"sites": {"Rb": {"Vzz_1e21_V_per_m2": -4.94, "asymmetry": 0.62, "Vzz_axis": "along a (towards a neighbouring S)", "isotope": "87Rb", "quadrupole_coupling_size_MHz": 16.0, "highest_NQR_line_MHz": 8.48}, "Pa": {"Vzz_1e21_V_per_m2": null}, "S1": {"Vzz_1e21_V_per_m2": -5.12, "asymmetry": 0.0, "isotope": "33S", "quadrupole_coupling_size_MHz": 8.6, "highest_NQR_line_MHz": 4.3}, "S2": {"Vzz_1e21_V_per_m2": 2.97, "asymmetry": 0.77, "isotope": "33S", "quadrupole_coupling_size_MHz": 4.98, "highest_NQR_line_MHz": 2.72}}}, "structure": {"cell": {"a": 15.939, "b": 7.631, "c": 7.634}, "sites": [["Rb", "8d", 0.2085, 0, 0], ["Pa", "8f", 0, 0.1599, 0.3401], ["S", "4a", 0, 0, 0], ["S", "16g", 0.1087, 0.146, 0.6458]], "relaxed_in": "r²SCAN+rVV10", "starting_structure": "a calculated one from the Alexandria database"}, "ground_state": {"method": "r²SCAN+rVV10", "program": "dft", "energy_above_hull_meV_per_atom": 0, "magnetic_order": "ferromagnetic", "kind_of_order_is_decided_in_this_method": false}, "notes_on_the_results": {"notes": ["In 10²¹ V/m², Vzz comes out as −24.5 (asymmetry 0.18) at Pa. That isn't given as a value, since the f shell may be partly filled, and this calculation can't be relied on for which of its orbitals are filled.", "The remaining notes are on the crystal's structure and ground state.", "The ground state's moments on protactinium are the spins alone, without the orbital moments that spin–orbit coupling brings. The real moments on protactinium, and their order, may be quite different, or they may vanish.", "The magnetic order is undecided, since the lowest states are too close to rank with confidence."]}, "run_times": {"this_property": ["r²SCAN+rVV10 single point with electric field gradients (18 atoms, 144 k-points, spin-polarised): 51 s on 16 vCPUs (AMD EPYC)."]}}